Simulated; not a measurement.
{"formula": "Ca4AsNSe", "space_group": "I4mm", "property": "lattice thermal conductivity", "of": {"temperature_K": 600}, "method": {"name": "the phonons' Boltzmann equation with three-phonon, four-phonon and isotope scattering, and wave-like tunnelling between branches, on forces from r²SCAN", "program": "The DFT code, phono3py 4.13 and FourPhonon 1.3, with our own scripts for the force constants", "known_error": "In our tests near 300 K, some in PBEsol, crystals that were too anharmonic for this method or had imaginary modes came out at 0.3 to 4 times the measured value."}, "notes": ["The crystal is taken as perfectly ordered, and any mixing of its elements on one kind of site, as in a solid solution, would usually lower the conductivity, and greatly if their masses differ widely.", "An element's sites are numbered in the order in which the structure lists them.", "Wavevectors q are in the reciprocal axes of the conventional cell.", "The remaining notes are on the crystal's structure and ground state.", "The gap in r²SCAN is typically 20 to 30% too narrow, by our tests."], "caution": "Some of these results are doubtful; see the notes after them.", "structure": {"cell": {"a": 4.637, "c": 15.121}, "sites": [["Ca", "2a", 0, 0, 0], ["Ca", "2a", 0, 0, 0.3279], ["Ca", "4b", 0, 0.5, 0.1597], ["As", "2a", 0, 0, 0.5237], ["N", "2a", 0, 0, 0.1725], ["Se", "2a", 0, 0, 0.8047]], "relaxed_in": "r²SCAN", "starting_structure": "a calculated one from the Alexandria database"}, "values": {"conductivity_W_per_m_K": null}, "ground_state": {"method": "r²SCAN", "program": "dft", "energy_above_hull_meV_per_atom": 34, "magnetic_order": "none"}, "notes_on_the_results": {"notes": ["The conductivity isn't settled, since at 600 K the calculated widths of its phonons are on average 13.0% of their frequencies, and we trust this perturbation theory only up to 8%. Without four-phonon scattering, whose calculated rates are unsure once they are so high, the mean width would be 5.7%. The fitted force constants give no imaginary phonon.", "The solution itself came to 1.20 W/(m K), as a mean over directions. That and the figures below may be far off, and count as no values. In our tests, crystals that were too anharmonic mostly came out at 0.4 to 0.9 times their measured conductivities, but CuI at 4 times. The force constants were fitted to the forces in 148 randomly displaced supercells, with Born charges found by perturbation theory with r²SCAN.", "By direction, the solution came to 1.30 W/(m K) in the plane of a and b, and 1.01 along c.", "The heat capacity is 1.74 MJ/(m³ K). In displacements as large as classical thermal motion's, the cubic forces are 23% of the harmonic ones. The strongest bonds set that figure, which says little of a loosely held atom. Over all the modes, most of which carry little heat, the phonons' widths are on average 13.0% of their frequencies, and would be 5.7% without four-phonon scattering. Four-phonon collisions make 26% of the scattering of those that carry the heat.", "Half of the heat is carried by phonons below 55 cm⁻¹, and nine tenths below 403, in a spectrum that reaches 533. Half is carried by free paths of over 7.8 nm, in modes that hold 0.83% of the heat capacity. Half is carried by phonons that are faster than 3.0 km/s, and half by those that live longer than 2.1 ps. These medians follow whichever modes still carry the heat, so more scattering can raise them.", "By frequency, in steps of 50 cm⁻¹ from zero, the shares of the heat are 47, 16, 5, 5, 6, 3, 5, 3, 1 and 7%, with 2% above 500. By branch, counted from the lowest at each wavevector, the first 6 carry 17, 27, 18, 0, 1 and 1%, and the other 15 together 36%.", "These are the 8 modes with the largest shares of the heat on this mesh of 1,690 wavevectors, each with its number of equivalent wavevectors, its frequency, speed and lifetime, and their joint share: branch 3 at q = (1/13, 0, 0), ×4, 33 cm⁻¹, 5.7 km/s, 9.4 ps, 4.2%; branch 3 at q = (1/13, 0, 1/5), ×8, 40 cm⁻¹, 5.4 km/s, 6.4 ps, 4.1%; branch 2 at q = (1/13, 0, 0), ×4, 18 cm⁻¹, 3.3 km/s, 27 ps, 3.9%; branch 1 at q = (0, 0, 1/5), ×2, 14 cm⁻¹, 3.2 km/s, 56 ps, 2.8%; branch 2 at q = (0, 0, 1/5), ×2, 14 cm⁻¹, 3.2 km/s, 56 ps, 2.8%; branch 3 at q = (0, 0, 1/5), ×2, 26 cm⁻¹, 6.0 km/s, 15 ps, 2.6%; branch 2 at q = (1/13, 1/13, 1/5), ×8, 34 cm⁻¹, 3.6 km/s, 9.2 ps, 2.3%; branch 2 at q = (1/13, 0, 1/5), ×8, 25 cm⁻¹, 3.5 km/s, 7.8 ps, 2.0%. The modes nearest Γ also stand for the longer waves that the mesh misses, so their shares, and those of the lowest frequencies, depend on the mesh. The four-phonon rates are sampled at random, so the lifetime and share of a mode that is scattered mostly that way can be far off.", "It would be 40% higher without four-phonon scattering, the same with one isotope of each element, and 1% lower by relaxation times, which treat every collision as resisting the flow. Tunnelling between modes gives 26% of it, or 0.31 W/(m K), which is left out of the shares of the heat above. Our own correction for the longest sound waves, which phono3py's mesh samples poorly, gives 9% of the conductivity. In grains of 100 nm, whose walls scatter every phonon, it is 1.05 W/(m K), or 88% as much. That includes 0.32 W/(m K) of tunnelling, which was calculated again with the walls' scattering added to the modes' widths. Of the heat in those grains, tunnelling aside, half is carried below 67 cm⁻¹ and nine tenths below 460, and the lowest three branches carry 54%. With tunnelling, the conductivity within such a grain is 1.17 W/(m K) along a, 1.17 along b and 0.81 along c. Tunnelling isn't calculated again for the mean values without four-phonon scattering and with one isotope of each element, but is held at 0.31 W/(m K).", "By the fitted force constants, the lowest optical mode at Γ is 83 cm⁻¹, moving the atoms mostly perpendicular to c, with 62% of its kinetic energy on Se and 37% on Ca (30% on Ca2); and the lowest mode of the waves that double the cell, at q = (1/2, 1/2, 0), is 33 cm⁻¹, with 89% of its kinetic energy on Ca (36% on Ca2 and 29% on Ca1). Under 40 cm⁻¹ the fit can be off by tens of cm⁻¹, and can hide a weak instability. A mode can be low because its atoms are heavy, so these shares needn't show which atom is held most loosely.", "At 600 K its phonons are strongly damped. Heat then also shifts their frequencies, which is left out, and can change the value by a third or more.", "A separate calculation of its harmonic spectrum, by frozen waves, found no imaginary mode at its own wavevectors."]}, "run_times": {"this_property": ["Drawing of randomly displaced supercells: 2 s on 4 vCPUs (AMD EPYC).", "r²SCAN single point, 136 runs: from 13 s (21 atoms, 12 k-points) to 37 s (35 atoms, 8 k-points) on 4 vCPUs (AMD EPYC), summing to 52 min.", "r²SCAN single point, 16 runs: from 7 s (35 atoms, 12 k-points) to 30 s (35 atoms, 3×3×3 k-mesh) on 16 vCPUs (AMD EPYC), summing to 4.1 min.", "r²SCAN DFPT permittivity and Born charges with their ground state (7 atoms, 100 k-points, further k-points of its own for the field's response): 41 s on 4 vCPUs (AMD EPYC).", "phono3py and FourPhonon, phonon Boltzmann transport with three-phonon scattering and randomly sampled four-phonon processes, after a fit of force constants to given forces (7 atoms, 1,690 three-phonon q-points): 4.7 min on 16 vCPUs (AMD EPYC).", "Together these used 5.8 vCPU-hours."]}}